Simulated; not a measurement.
{"formula": "Mg6MnN5", "space_group": "P6_3/mcm", "property": "magnetocrystalline anisotropy and orbital moments", "method": {"name": "r²SCAN with spin–orbit coupling, in the projected form, by second variation", "program": "dft", "known_error": "Our tests hardly cover such a crystal, and so don't give its error. r²SCAN has no unique form for spins that can tilt. On 60 random magnets with small cells, in the DFT code but with older PAW data and coarser k-meshes, the spin–orbit part in its multicollinear form, which we trust less, differed from the projected form's by a median of 21%, and had the other sign for 6. In the projected form, second variation came within 10% of self-consistent runs for 56 of the 58 of those that had both."}, "notes": ["These values belong to the calculated collinear order, which may well not be the real one, and another order would have others.", "In the calculated order, spins are opposed in all of the Mn–Mn pairs at 5.46 Å and in none at 5.57 Å. The real crystal's pattern can be another.", "The anisotropy is for 0 K, and includes the dipolar energy. We haven't tested the orbital moments against measurements.", "An element's sites are numbered as they come in the structure.", "The remaining notes are on the crystal's structure and ground state.", "r²SCAN can choose the wrong magnetic order, or give one to a crystal that really has none."], "caution": "Some of these results are doubtful; see the notes after them.", "values": {"anisotropy_constant_MJ_per_m3": -0.25, "anisotropy_energy_meV_per_magnetic_atom": -0.23, "easy_plane_at_right_angles_to": "c", "direction_is_clear_of_the_known_error": null, "orbital_moments_μB": {"spins along c": {"Mn": -0.001}, "spins along a": {"Mn": 0.002}}}, "structure": {"cell": {"a": 5.569, "c": 10.917}, "sites": [["Mg", "12k", 0.407, 0, 0.1157], ["Mn", "2a", 0, 0, 0.25], ["N", "4d", "1/3", "2/3", 0], ["N", "6g", 0.6878, 0, 0.25]], "relaxed_in": "r²SCAN", "starting_structure": "a guess, made by putting other elements into another crystal's structure, and relaxing or resizing it with learned potentials"}, "ground_state": {"method": "r²SCAN", "program": "dft", "energy_above_hull_meV_per_atom": 100, "magnetic_order": "antiferromagnetic"}, "notes_on_the_results": {"notes": ["These values may be far off, even in sign, since it is an insulator whose Mn has 3 of one spin's d orbitals, and none of the other's, over 80% full, but doesn't lie in an octahedron of anions.", "Spin–orbit coupling is added to the collinear state by second variation. In r²SCAN the spin moments within atomic spheres are Mn ±1.51, N2 ±0.03 μB. Without spin–orbit coupling, and on a rough k-mesh, the gap is about 1.7 eV.", "The spins come out lying in the plane at right angles to c. Along c they cost 0.230 meV per magnetic atom more, so K = −0.251 MJ/m³. In our tests on insulators semilocal functionals have missed by as much as this K, so which direction is easiest is in some doubt.", "In meV per magnetic atom, the energy along a less that along c is made of −0.214 from spin–orbit coupling in second variation and −0.016 from the dipolar fields between the atoms (without a sample's shape). Half the change in each element's spin–orbit energy is Mg −0.001, Mn −0.208, N −0.001. That splits what two elements cause together equally between them, and would add up to the first part if second order were exact.", "Orbital moments are means over a site's atoms, projected on orthogonalised (Löwdin) atomic orbitals, in second variation, and positive where parallel to the atom's spin.", "The dipolar part is summed over the spin density of the run without spin–orbit coupling. It leaves out each atom's field on itself, taking an atom to be all the points that lie nearest to it. With touching spheres as the atoms, it would be −0.007 meV per magnetic atom, in place of −0.016.", "In its projected form, r²SCAN sees the spin density only along the direction that is being tested, so a tilt of the spins away from that direction has no exchange field.", "The finest k-mesh has 384 points, with a smearing of 0.05 eV. The directions are compared by their free energies at that smearing. The PAW data and the cutoff, of 561 eV, are the defaults of the DFT code.", "The remaining notes are on the crystal's structure and ground state.", "Without a U, the gap in r²SCAN of a compound with moments on an open d shell can be several times too narrow."]}, "run_times": {"this_property": ["r²SCAN single point (24 atoms, 48 k-points, spin-polarised): 18 s on 4 vCPUs (Intel Xeon).", "NumPy and SciPy, dipolar sum over the spin density: 19 s on 4 vCPUs (Intel Xeon).", "r²SCAN single point with force-theorem magnetic anisotropy, continued from the converged state (24 atoms, 48 k-points, 384-point k-mesh for the non-self-consistent bands, spin-polarised): 2.6 min on 4 vCPUs (Intel Xeon).", "Together these used 13 vCPU-minutes."]}}